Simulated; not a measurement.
{"formula": "La3Ni", "space_group": "Pnma", "property": "Raman spectrum", "method": {"name": "harmonic modes at Γ, from force constants by displacements in r²SCAN", "program": "The DFT code, with our own scripts for the modes and their symmetries", "known_error": "In our tests on 8 metals, half of 23 measured Raman lines were met within 2.1%, but three were 13 to 15% off."}, "notes": ["The lines' areas aren't calculated.", "Scattering by magnons is left out.", "The k-points can move a metal's low modes far: in our tests a denser mesh raised one by half in one metal, and made a large imaginary one real in another."], "caution": "Some of these results are doubtful; see the notes after them.", "values": {"lines_allowed_by_symmetry": 24, "strongest_line_cm-1": null, "strongest_line_percent_of_area": null, "strongest_line_efficiency_1e-9_per_cm_per_sr": null, "total_efficiency_1e-9_per_cm_per_sr": null, "lines": [{"frequency_cm-1": 30, "symmetry": "B1g", "kinetic_energy_and_motion": "La 88%"}, {"frequency_cm-1": 32, "symmetry": "B3g", "kinetic_energy_and_motion": "La 95%"}, {"frequency_cm-1": 38, "symmetry": "Ag", "kinetic_energy_and_motion": "La 91%"}, {"frequency_cm-1": 46, "symmetry": "Ag", "kinetic_energy_and_motion": "La 97%"}, {"frequency_cm-1": 47, "symmetry": "B2g", "kinetic_energy_and_motion": "La 76%, Ni 24%"}, {"frequency_cm-1": 52, "symmetry": "B1g", "kinetic_energy_and_motion": "La 97%"}, {"frequency_cm-1": 56, "symmetry": "Ag", "kinetic_energy_and_motion": "La 96%"}, {"frequency_cm-1": 56, "symmetry": "B3g", "kinetic_energy_and_motion": "Ni 72%, La 28%"}, {"frequency_cm-1": 64, "symmetry": "B2g", "kinetic_energy_and_motion": "La 96%"}, {"frequency_cm-1": 66, "symmetry": "B3g", "kinetic_energy_and_motion": "La 100%"}, {"frequency_cm-1": 66, "symmetry": "B1g", "kinetic_energy_and_motion": "La 95%"}, {"frequency_cm-1": 71, "symmetry": "Ag", "kinetic_energy_and_motion": "La 75%, Ni 25%"}, {"frequency_cm-1": 74, "symmetry": "B2g", "kinetic_energy_and_motion": "La 53%, Ni 47%"}, {"frequency_cm-1": 78, "symmetry": "B1g", "kinetic_energy_and_motion": "La 91%"}, {"frequency_cm-1": 82, "symmetry": "Ag", "kinetic_energy_and_motion": "Ni 68%, La 32%"}, {"frequency_cm-1": 88, "symmetry": "B2g", "kinetic_energy_and_motion": "La 71%, Ni 29%"}, {"frequency_cm-1": 88, "symmetry": "B3g", "kinetic_energy_and_motion": "La 86%"}, {"frequency_cm-1": 94, "symmetry": "B2g", "kinetic_energy_and_motion": "La 90%"}, {"frequency_cm-1": 97, "symmetry": "Ag", "kinetic_energy_and_motion": "La 83%, Ni 17%"}, {"frequency_cm-1": 107, "symmetry": "B3g", "kinetic_energy_and_motion": "La 91%"}, {"frequency_cm-1": 108, "symmetry": "B2g", "kinetic_energy_and_motion": "La 99%"}, {"frequency_cm-1": 109, "symmetry": "B1g", "kinetic_energy_and_motion": "Ni 71%, La 29%"}, {"frequency_cm-1": 120, "symmetry": "Ag", "kinetic_energy_and_motion": "Ni 76%, La 24%"}, {"frequency_cm-1": 134, "symmetry": "B2g", "kinetic_energy_and_motion": "Ni 85%"}], "optical_modes_by_where_symmetry_allows_them": {"Raman": "7Ag + 5B1g + 7B2g + 5B3g", "infrared": "6B1u + 4B2u + 6B3u", "neither Raman nor infrared": "5Au"}}, "structure": {"cell": {"a": 7.104, "b": 10.273, "c": 6.686}, "sites": [["La", "4c", 0.0429, 0.25, 0.1433], ["La", "8d", 0.1615, 0.0695, 0.6754], ["Ni", "4c", 0.379, 0.25, 0.9331]], "relaxed_in": "r²SCAN", "starting_structure": "a calculated one from the Materials Project"}, "ground_state": {"method": "r²SCAN", "program": "dft", "energy_above_hull_meV_per_atom": 0, "magnetic_order": "ferromagnetic", "kind_of_order_is_decided_in_this_method": false}, "notes_on_the_results": {"notes": ["In r²SCAN the crystal has no gap, so any laser would be in resonance.", "A separate calculation of its harmonic spectrum, by frozen waves, found no imaginary mode at its own wavevectors.", "The remaining notes are on the crystal's structure and ground state.", "The magnetic order is undecided, since the lowest states are too close to rank with confidence. DFT often gives a metal weak moments that the real one lacks, so this one's may not be real."]}, "run_times": {"this_property": ["r²SCAN finite-difference Γ-point phonons with their ground state (16 atoms, 200 k-points, spin-polarised): 53 min on 16 vCPUs (Intel Xeon)."]}}